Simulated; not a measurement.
{"formula": "EuH2SiO4", "space_group": "I-42d", "property": "effective masses", "method": {"name": "r²SCAN without spin–orbit coupling or phonons, as the bare bands' conductivity masses, averaged over each edge's carriers at 300 K", "program": "The DFT code and BoltzTraP2 26.3.1", "known_error": "We have no test on magnets or on bands as narrow as its holes', whose masses depend strongly on the functional, and whose real carriers often hop as small polarons."}, "notes": ["A carrier's mass is the harmonic mean over directions.", "The distance to the next band is the least at one k-point, among the states within 0.1 eV of the edge.", "A density-of-states mass is that of one band with both spins which would hold as many carriers.", "Spin–orbit coupling on its heavy atoms can change the masses markedly.", "The moments are held in their order, which a real crystal may have lost at 300 K. Another order, even of nearly the same energy, can halve or double a heavy mass.", "Values are capped at 50 mₑ. A heavier mass is only rough, and the interpolation's noise can make it far too light.", "r²SCAN puts europium's filled 4f states too high, so the holes here may be theirs where a real crystal's aren't.", "The remaining notes are on the crystal's structure and ground state.", "r²SCAN can make the volume of a compound of divalent Eu 5% too small.", "r²SCAN puts europium's filled 4f states too high, so the real gap may be much wider than r²SCAN's.", "r²SCAN can choose the wrong magnetic order, or give one to a crystal that really has none."], "caution": "Some of these results are doubtful; see the notes after them.", "values": {"electron_mass_mₑ": 0.44, "electron_masses_by_direction_mₑ": {"in the ab plane": 0.43, "along c": 0.47}, "electron_density_of_states_mass_mₑ": 0.27, "effective_density_of_conduction_states_at_300_K_per_cm3": 3.6e+18, "conduction_bottom_at": "Γ", "distance_to_the_next_conduction_band_of_its_spin_eV": 0.51, "distance_to_the_conduction_bottom_of_the_other_spin_eV": 0.26, "hole_mass_mₑ": "over 50", "hole_masses_by_direction_mₑ": {"in the ab plane": "over 50", "along c": "over 50"}, "hole_density_of_states_mass_mₑ": "over 50", "valence_top_at": "Γ", "distance_to_the_next_valence_band_of_its_spin_eV": 0.0, "distance_to_the_valence_top_of_the_other_spin_eV": "over 3"}, "structure": {"cell": {"a": 7.19, "c": 6.547}, "sites": [["Eu", "4a", 0, 0, 0], ["H", "8d", 0.3314, 0.25, 0.125], ["Si", "4b", 0, 0, 0.5], ["O", "16e", 0.083, 0.6651, 0.8962]], "relaxed_in": "r²SCAN", "starting_structure": "a calculated one, made by putting other elements into a structure from the Materials Project or the Crystallography Open Database and relaxing it with the learned potential PET-OMat"}, "ground_state": {"method": "r²SCAN", "program": "dft", "energy_above_hull_meV_per_atom": 40, "magnetic_order": "ferromagnetic"}, "notes_on_the_results": {"notes": ["Holes, whose edge lies at Γ: 220 mₑ in the ab plane and 690 along c, with a harmonic mean of 290. Their density-of-states mass, that of one band with both spins which would hold as many carriers as all their valleys do, is 54 mₑ. At the edge's own wavevector, the next band of its spin lies 0.02 eV lower. Among the states within 0.1 eV of the edge, that vertical distance falls to zero. The other spin's edge lies about 5.27 eV lower.", "The gap of these bands, 0.82 eV, is well under HSE06's, 3.01, so their edges may be other states than the real ones, or have other shapes.", "The remaining notes are on the crystal's structure and ground state.", "Another structure of this formula, one from OQMD in space group Fdd2, lies 11 meV per atom below the crystal."]}, "run_times": {"this_property": ["r²SCAN single point with band energies, 6 runs (16 atoms, 256 k-points, spin-polarised): from 8 s (bands at 8 k-points) to 1.7 min (bands at 320 k-points) on 16 vCPUs, summing to 3.1 min.", "r²SCAN single point with band energies (16 atoms, 256 k-points, bands at 1 k-point, spin-polarised): 57 s on 4 vCPUs (Intel Xeon).", "BoltzTraP2, band interpolation and Boltzmann transport (16 atoms, 16 bands, 122 irreducible k-points): 19 s on 4 vCPUs (Intel Xeon).", "Together these used 54 vCPU-minutes."]}}